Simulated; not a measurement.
{"formula": "BaYF5", "space_group": "C2/c", "property": "refractive index and optical absorption", "method": {"name": "r²SCAN by independent particles, moved to HSE06's gap, without excitons, local fields, phonons or spin–orbit coupling", "program": "dft", "known_error": "In our tests on 54 crystals with direct gaps over 1.2 eV, it missed the refractive index measured below the gap by 3% on average, while Abbe numbers were about a quarter too high, and absorption near the edge was often only half the measured."}, "notes": ["The onsets rest on HSE06's gap, which is too narrow in such halides, and leave out excitons, which lower a real edge and so take back part of that error. In our tests on five, that gap lay from 1.5 eV under the measured edge of absorption to 0.3 above it.", "The remaining notes are on the crystal's structure and ground state.", "The gap of a halide in r²SCAN is typically 25 to 35% too narrow, by our tests."], "structure": {"cell": {"a": 10.264, "b": 7.418, "c": 8.624, "beta": 114.79}, "sites": [["Ba", "4e", 0, 0.4591, 0.25], ["Y", "4a", 0, 0, 0], ["F", "4e", 0, 0.0741, 0.25], ["F", "8f", 0.0055, 0.2922, 0.9721], ["F", "8f", 0.2286, 0.0123, 0.6156]], "relaxed_in": "r²SCAN", "starting_structure": "a calculated one from the Materials Project"}, "values": {"refractive_index_at_long_wavelengths": 1.41, "electronic_permittivity": 1.98, "refractive_index_at_589_nm": 1.41, "refractive_index_at_589_nm_by_polarisation": {"along c": 1.4, "along b": 1.41, "perpendicular to the bc plane": 1.42}, "birefringence_at_long_wavelengths": 0.018, "birefringence_at_589_nm": 0.019, "abbe_number": 89, "onset_of_direct_absorption_at_1_per_μm_eV": 8.78, "onset_above_band_gap_eV": 0.31, "onset_of_direct_absorption_at_10_per_μm_eV": 9.93, "direct_absorption_at_589_nm_per_μm": 0, "efficiency_of_an_ideal_solar_cell_0.5_μm_thick_by_direct_absorption_percent": 0.0}, "ground_state": {"method": "r²SCAN", "program": "dft", "energy_above_hull_meV_per_atom": 144, "magnetic_order": "none"}, "notes_on_the_results": {"notes": ["Every transition is moved up by 1.29 eV, which makes the least direct gap 8.50 eV, as in HSE06. The band gap in HSE06 is 8.48 eV, and without phonons nothing is absorbed between the two.", "The transition across r²SCAN's least direct gap, at Γ, is weak: its Kane energy 2|p|²/m is 0.42 eV, as a mean over polarisations. The first transition at that point whose mean Kane energy is 1 eV or more lies 0.66 eV higher.", "Some polarisation reaches 1 per μm at 8.64 eV, and at 8.83 eV all of them do, a spread of 0.20 eV. The first polarisation lies perpendicular to the bc plane and the last along c, 89° apart.", "Up to 16 eV, the mean ε₂, smoothed by 0.1 eV, has 5 peaks, of which the lowest in energy and the most prominent are 2.4 at 10.7 eV, 2.1 at 12.4 eV, 2.2 at 13.1 eV and 1.5 at 15.0 eV.", "The remaining notes are on the crystal's structure and ground state.", "Another structure of this formula, one from the Materials Project in space group C2/c too but with its atoms arranged differently, lies 136 meV per atom below the crystal."]}, "run_times": {"this_property": ["HSE06 single point with band energies (14 atoms, 18 k-points, bands at 5 k-points): 18 s on 16 vCPUs (Intel Xeon).", "r²SCAN single point with independent-particle optics (14 atoms, 60 k-points, 30-point k-mesh for the optics, 142 bands, k·p interpolation between the k-points): 2.2 min on 4 vCPUs (Intel Xeon).", "r²SCAN single point with independent-particle optics (14 atoms, 60 k-points, 1 k-point for the optics, 61 empty bands): 28 s on 4 vCPUs (Intel Xeon).", "Together these used 16 vCPU-minutes."]}}